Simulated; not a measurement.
{"formula": "Sr3MoN4", "space_group": "Pbca", "property": "effective masses", "method": {"name": "r²SCAN without spin–orbit coupling or phonons, as the bare bands' conductivity masses, averaged over each edge's carriers at 300 K", "program": "The DFT code and BoltzTraP2 26.3.1", "known_error": "We have no test on bands as narrow as its holes', whose masses depend strongly on the functional, and whose real carriers often hop as small polarons, while in our tests the electrons' masses of 12 semiconductors were 8% off HSE06's."}, "notes": ["A carrier's mass is the harmonic mean over directions.", "The distance to the next band is the least at one k-point, among the states within 0.1 eV of the edge.", "The remaining notes are on the crystal's structure and ground state.", "The gap in r²SCAN is typically 20 to 30% too narrow, by our tests."], "structure": {"cell": {"a": 9.725, "b": 11.564, "c": 10.504}, "sites": [["Sr", "8c", 0.0271, 0.1032, 0.1254], ["Sr", "8c", 0.1337, 0.6449, 0.027], ["Sr", "8c", 0.1936, 0.116, 0.7119], ["Mo", "8c", 0.1905, 0.1123, 0.3996], ["N", "8c", 0.0583, 0.0074, 0.3422], ["N", "8c", 0.1115, 0.2237, 0.5033], ["N", "8c", 0.1877, 0.531, 0.5042], ["N", "8c", 0.2149, 0.6783, 0.2633]], "relaxed_in": "r²SCAN", "starting_structure": "a measured one from the Crystallography Open Database"}, "values": {"electron_mass_mₑ": 1.3, "electron_masses_by_direction_mₑ": {"along a": 0.83, "along c": 1.2, "along b": 4.2}, "electron_density_of_states_mass_mₑ": 2.0, "effective_density_of_conduction_states_at_300_K_per_cm3": 7.2e+19, "conduction_bottom_at": "Γ", "distance_to_the_next_conduction_band_eV": 0.0, "hole_mass_mₑ": 7.1, "hole_masses_by_direction_mₑ": {"along b": 5.1, "along c": 8.2, "along a": 9.3}, "hole_density_of_states_mass_mₑ": 8.6, "effective_density_of_valence_states_at_300_K_per_cm3": 6.4e+20, "valence_top_at": "Γ", "distance_to_the_next_valence_band_eV": 0.0}, "ground_state": {"method": "r²SCAN", "program": "dft", "energy_above_hull_meV_per_atom": 0, "magnetic_order": "none"}, "run_times": {"this_property": ["r²SCAN single point with band energies, 7 runs (64 atoms, 8 k-points): from 12 s (bands at 1 k-point) to 5.9 min (bands at 320 k-points) on 16 vCPUs (AMD EPYC), summing to 18 min.", "BoltzTraP2, band interpolation and Boltzmann transport (64 atoms, 22 bands, 369 irreducible k-points): 8 s on 4 vCPUs (AMD EPYC).", "Together these used 4.9 vCPU-hours."]}}